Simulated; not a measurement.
{"title": "On bare monoclinic HfO₂(-111), BF₃ hands one F to one Hf atom, while the rest of it bonds to an O atom", "sort": "barrier of a ligand's transfer to an oxide", "process": "A model of a step in thermal atomic layer etching. Materials and reagents are varied systematically, so this pair needn't be a known or workable etch.", "equation": "O* + BF₃ → O–BF₂* + F*", "notation": "A star marks what is bound to the surface. Each gas is the one written molecule, though some would condense or form dimers, as those of Al and Ga do strongly.", "surface": "bare monoclinic HfO₂(-111). The reacting atom is one of the top Hf atoms, chosen for its low coordination. It starts with 6 O as neighbours. Only paths that hand the ligand to that atom were searched.", "series": [{"series": "On oxides, BF₃ hands one F to a metal atom, while the rest of it bonds to an O atom", "what_changes": "the surface", "here": "bare monoclinic HfO₂(-111)"}, {"series": "On bare monoclinic HfO₂(-111), a reagent hands one F to one Hf atom, while the rest of it bonds to an O atom", "what_changes": "the reagent", "here": "BF₃"}], "method": {"slab": "The slab was cut from the bulk crystal, with 3 trilayers, of which the lowest is held. Its back is bare and relaxed. For this record DFT relaxed all but the 36 held atoms of the slab's 108 (Hf₃₆O₇₂), in a periodic cell of 11.87 by 12.09 Å at 114° (1.31 nm²) that is 25 Å high.", "dft": "Plane-wave PAW DFT, with a cutoff of 570 eV (around which the plane waves fade out), the Γ point alone, Gaussian smearing of 0.02 eV and a dipole correction. Each gas is one molecule in a box, at the same cutoff. Structures were converged on r²SCAN+rVV10's own forces, to 0.03 eV/Å unless a doubt says otherwise, by our optimiser, in which a learned potential only chooses the next point. Each energy is then a single point with a search for lower electronic states, magnetic ones included. The values in HSE06-D3(BJ), rev-vdW-DF2, RPBE and ωB97M-V are such single points on r²SCAN+rVV10's structures, and not those methods' own minima or saddles. RPBE has no dispersion term, so can put a state that dispersion binds, as it does a large adsorbed molecule, far too high.", "search": "Paths were searched with the potential PET-MAD (PET-MAD-S 1.6, learned from r²SCAN without spin), with D3(BJ) added. From 24 choices of reacting atoms it relaxed 199 poses with the bonds half made, tried to climb from 14 of them to saddles, and drove the bonds from 20 other starts, and found 33 paths, repeats included. The choices were of these sorts: B goes to a bridging O of the same Hf atom; B goes to a bridging O that isn't bonded to that Hf atom. 4 of the lowest paths were then tried in DFT. The record gives one that runs downhill from the gas if there is one, and otherwise the lowest, preferring those without side reactions. Each saddle has a negative curvature in DFT, and was followed down on both sides. A lower path, or another reaction altogether, may exist. The chosen path began with the reagent's centre already on the anion, so DFT also sought the way there, by drawing that bond apart.", "zero_point_terms": "They are harmonic, from the vibrations of 12 atoms at and around the reacting bonds, with all the others held.", "warnings": "The optimiser's points go through the program's interface for dynamics, which can warn of a trajectory's energy whenever the search jumps to an unrelated structure. A real change of electronic state at a given structure shows against its single point, and is then listed as a doubt."}, "known_errors": ["This sort of step hasn't been checked against measurements on surfaces.", "A search with twice the effort and another seed led DFT to a highest saddle or a product over 0.1 eV lower in 8 of 28 repeated cases (by up to 1.19 eV), and to another sort of outcome in 3. On bare oxides alone, it found a lower one in 4 of 7. A finer k-mesh changed 14 cases' energies by 0.003 eV on average (0.4% of their mean size), and by at most 0.01.", "Molecules and crystals passed our check of the changes between like cases, against measured or tabulated enthalpies, which include the vibrations that these energies lack. r²SCAN+rVV10's mean errors, with their shares of the enthalpies' mean size, were 0.17 eV (5%) for 19 sublimations of halides, 0.10 eV (9%) for 13 gaseous dimers and adducts, 0.31 eV (33%) for 9 gas reactions that each exchange two to four F for Cl (half of it from InF₃ alone) and 0.33 eV (35%) for 4 reactions that form gaseous acetylacetonates. In the first two groups its values mostly lie above the enthalpies. On r²SCAN+rVV10's structures the four shares were 4, 8, 50 and 52% in HSE06-D3(BJ); 11, 10, 39 and 46% in rev-vdW-DF2; 43, 42, 41 and 53% in RPBE; 4, 5, 35 and 24% in ωB97M-V.", "Energies are electronic ones, extrapolated to no smearing, with no zero-point, thermal or entropy terms and no spin–orbit coupling. They hold for this slab and coverage, and the slab's size wasn't varied for this case.", "Products in which the halogen has also taken the site of one of the surface's O weren't sought, so the series leave out the few that turned up. "], "doubts": ["Some of these results are doubtful; see the notes after them."], "reacting_bonds": {"site_and_mechanism": "B goes to a bridging O of the same Hf atom", "bonds_to_form": ["F112–Hf99", "B109–O106"], "bonds_to_break": ["B109–F112"], "bonds_free_to_break_or_stay": ["O106–Hf99"]}, "outcome": "One saddle was found on the path.", "values": [{"quantity": "barrier, for a later part of the step", "definition": "The energy of the saddle less that of the path's start.", "eV": {"r²SCAN+rVV10": 0.42, "HSE06-D3(BJ)": 0.43, "rev-vdW-DF2": 0.38, "RPBE": 0.3, "ωB97M-V": 0.45}, "agreement": "The slab's 4 methods with dispersion span 0.07 eV, or 17% of r²SCAN+rVV10's value.", "zero_point_term_to_add_eV": {"r²SCAN+rVV10": -0.02}}, {"quantity": "saddle's energy from the gas, for a later part of the step", "definition": "The energy of the saddle less that of the reactants apart. It's negative where the saddle lies below the gas's level.", "eV": {"r²SCAN+rVV10": -2.14, "HSE06-D3(BJ)": -2.0, "rev-vdW-DF2": -1.76, "RPBE": -0.92, "ωB97M-V": -2.17}, "agreement": "The slab's 4 methods with dispersion agree on the sign, and span 0.41 eV, or 19% of r²SCAN+rVV10's value. RPBE, without dispersion, has the same sign as r²SCAN+rVV10.", "zero_point_term_to_add_eV": {"r²SCAN+rVV10": 0.03}}, {"quantity": "reverse barrier, for a part of the step", "definition": "The energy of the saddle less that of the path's end.", "eV": {"r²SCAN+rVV10": 0.02, "HSE06-D3(BJ)": 0.03, "rev-vdW-DF2": 0.03, "RPBE": 0.05, "ωB97M-V": 0.01}, "agreement": "The slab's 4 methods with dispersion span 0.02 eV.", "zero_point_term_to_add_eV": {"r²SCAN+rVV10": -0.01}}, {"quantity": "adsorption energy", "definition": "The energy of the path's start less that of the reactants apart. It's negative where the gas binds. That state is a chemically bound adduct, with B109–O106 formed. Only places near the reacting sites were searched.", "eV": {"r²SCAN+rVV10": -2.56, "HSE06-D3(BJ)": -2.43, "rev-vdW-DF2": -2.15, "RPBE": -1.23, "ωB97M-V": -2.62}, "agreement": "The slab's 4 methods with dispersion agree on the sign, and span 0.47 eV, or 18% of r²SCAN+rVV10's value. RPBE, without dispersion, has the same sign as r²SCAN+rVV10.", "zero_point_term_to_add_eV": {"r²SCAN+rVV10": 0.05}}, {"quantity": "reaction energy", "definition": "The energy of the path's end less that of the reactants apart. It's negative where the step releases energy. The product is the minimum in which this path ends, and may not be the lowest.", "eV": {"r²SCAN+rVV10": -2.16, "HSE06-D3(BJ)": -2.03, "rev-vdW-DF2": -1.79, "RPBE": -0.97, "ωB97M-V": -2.18}, "agreement": "The slab's 4 methods with dispersion agree on the sign, and span 0.39 eV, or 18% of r²SCAN+rVV10's value. RPBE, without dispersion, has the same sign as r²SCAN+rVV10.", "zero_point_term_to_add_eV": {"r²SCAN+rVV10": 0.04}}, {"quantity": "reaction energy to the lowest product found", "definition": "The same equation's energy, to the lowest product of a separate search over sites and conformers, which a learned potential proposed and DFT relaxed. No path to that product was calculated. This case's series take this value. Its route or site: B goes to a bridging O that isn't bonded to that Hf atom. In it O85 is bonded to B109, Hf82, Hf90 and Hf92; Hf99 is bonded to O75, O78, O102, O96, O106, O105 and F111; B109 is bonded to F112, O106, F110, O85 and Hf82; F111 is bonded to Hf89 and Hf99. In that product the ligand is mainly on another metal atom than the reacting one. r²SCAN+rVV10 chose that product, and in RPBE the path's own is lower.", "eV": {"r²SCAN+rVV10": -2.37, "HSE06-D3(BJ)": -2.18, "rev-vdW-DF2": -1.92, "RPBE": -0.81, "ωB97M-V": -2.42}, "agreement": "The slab's 4 methods with dispersion agree on the sign, and span 0.50 eV, or 21% of r²SCAN+rVV10's value. RPBE, without dispersion, has the same sign as r²SCAN+rVV10."}], "rate_constants": {"about": "log₁₀ of rates in s⁻¹ over one saddle at one site, by harmonic transition-state theory. Each takes its method's energies, and r²SCAN+rVV10's quantum vibrations of the atoms that the zero-point terms cover, with those under 50 cm⁻¹ raised to that. The spread is that of the methods with dispersion. It isn't the whole error, since tunnelling, other paths, anharmonic motion and the other atoms' entropy are left out. None is given where a barrier is too low for the theory, or from a molecule that the method binds by under 3kT. They haven't been checked against measurements, and aren't rates of growth or etching.", "tables": [{"of": "From the path's start over the saddle. The molecule can desorb instead, so this doesn't rank gases by how readily they react. That saddle is only a later part's, and an earlier one may lie higher.", "rates": [{"celsius": 150, "log10_per_second": {"r²SCAN+rVV10": 8.3, "HSE06-D3(BJ)": 8.2, "rev-vdW-DF2": 8.8, "RPBE": 9.8, "ωB97M-V": 8.1}, "spread_in_decades": 0.7}, {"celsius": 250, "log10_per_second": {"r²SCAN+rVV10": 9.3, "HSE06-D3(BJ)": 9.3, "rev-vdW-DF2": 9.7, "RPBE": 10.5, "ωB97M-V": 9.1}, "spread_in_decades": 0.6}, {"celsius": 350, "log10_per_second": {"r²SCAN+rVV10": 10.0, "HSE06-D3(BJ)": 9.9, "rev-vdW-DF2": 10.3, "RPBE": 11.0, "ωB97M-V": 9.8}, "spread_in_decades": 0.5}]}]}, "states": {"about": "All of these are r²SCAN+rVV10's, unless a key names another method. An atom's number is its place in the cell, and a bonded neighbour is any atom within about 1.3 times the sum of the covalent radii, which at a saddle can be a mere contact. Energies count from the surface before the step, with any arriving gas far away. An imaginary wavenumber is from DFT's curvature along a direction that the optimiser's model gave, so its size is a lower limit. Stiff vibrations are the harmonic ones above 1300 cm⁻¹, of the atoms around the reacting bonds alone. A slab's gap and edges are those of the whole thin slab at its k-points, surface states and underside included, so they aren't the material's own. Where a molecule has no bound empty level, its LUMO is a state of its box. The dipole is the whole cell's, and is positive where its positive end is on top.", "in_order": [{"state": "the surface before the step", "is": "a minimum", "lengths_Å": {"O106–Hf99": 1.97}, "bonded_neighbours_Å": {"Hf99": "O106 1.97, O75 1.99, O96 2.11, O78 2.24, O102 2.25, O105 2.26", "O106": "Hf82 1.97, Hf99 1.97"}, "bader_charges_e": {"Hf99": 2.69, "O106": -1.25}, "gap_eV": {"r²SCAN+rVV10": 4.56, "HSE06-D3(BJ)": 5.67}, "band_edges_from_the_vacuum_eV": {"r²SCAN+rVV10": {"highest_filled": -6.86, "lowest_empty": -2.3}, "HSE06-D3(BJ)": {"highest_filled": -7.54, "lowest_empty": -1.87}}, "dipole_e_Å": 0.0}, {"state": "the arriving gas", "is": "a molecule of BF₃", "lengths_Å": {"B109–F112": 1.31}, "stiff_vibrations_per_cm": [1461, 1462], "bonded_neighbours_Å": {"B109": "F111 1.31, F110 1.31, F112 1.31", "F112": "B109 1.31"}, "bader_charges_e": {"B109": 2.51, "F112": -0.84}, "homo_lumo_gap_eV": {"r²SCAN+rVV10": 10.21, "HSE06-D3(BJ)": 11.24}}, {"state": "the path's start", "is": "a minimum", "energy_eV": -2.56, "lengths_Å": {"F112–Hf99": 2.29, "B109–O106": 1.41, "B109–F112": 1.47, "O106–Hf99": 2.18}, "bonded_neighbours_Å": {"Hf99": "O96 2.04, O75 2.05, O78 2.14, O106 2.18, O105 2.21, O102 2.25, F112 2.29", "O106": "B109 1.41, Hf82 2.07, Hf99 2.18", "B109": "F111 1.34, F112 1.47, F110 1.50, O106 1.41", "F112": "B109 1.47, Hf99 2.29"}, "bader_charges_e": {"Hf99": 2.75, "O106": -1.5, "B109": 2.5, "F112": -0.83, "sum over the atoms from the gas": -0.02}, "gap_eV": {"r²SCAN+rVV10": 4.56, "HSE06-D3(BJ)": 5.69}, "dipole_e_Å": -0.39, "other_bonds_since_the_reactants": "Hf88–F110 formed"}, {"state": "the saddle", "is": "a saddle", "energy_eV": -2.14, "lengths_Å": {"F112–Hf99": 1.98, "B109–O106": 1.34, "B109–F112": 2.21, "O106–Hf99": 2.29}, "angles_deg": {"B109–F112–Hf99": 90, "O106–Hf99–F112": 69, "F112–B109–O106": 82, "Hf99–O106–B109": 108}, "imaginary_wavenumber_per_cm": 113, "stiff_vibrations_per_cm": [1489], "bonded_neighbours_Å": {"Hf99": "F112 1.98, O96 2.06, O75 2.13, O78 2.16, O105 2.21, O102 2.27, O106 2.29", "O106": "B109 1.34, Hf82 2.08, Hf99 2.29", "B109": "F111 1.31, F110 1.39, O106 1.34", "F112": "Hf99 1.98"}, "bader_charges_e": {"Hf99": 2.77, "O106": -1.54, "B109": 2.49, "F112": -0.74, "sum over the atoms from the gas": 0.05}, "gap_eV": {"r²SCAN+rVV10": 4.56, "HSE06-D3(BJ)": 5.69}, "dipole_e_Å": -0.38, "other_bonds_since_the_reactants": "Hf88–F110 formed"}, {"state": "the path's end", "is": "a minimum", "energy_eV": -2.16, "lengths_Å": {"F112–Hf99": 1.94, "B109–O106": 1.33, "B109–F112": 2.65, "O106–Hf99": 2.3}, "stiff_vibrations_per_cm": [1513], "bonded_neighbours_Å": {"Hf99": "F112 1.94, O96 2.07, O75 2.15, O78 2.15, O105 2.20, O102 2.28, O106 2.30", "O106": "B109 1.33, Hf82 2.11, Hf99 2.30", "B109": "F111 1.31, F110 1.38, O106 1.33", "F112": "Hf99 1.94"}, "bader_charges_e": {"Hf99": 2.77, "O106": -1.54, "B109": 2.49, "F112": -0.73, "sum over the atoms from the gas": 0.06}, "gap_eV": {"r²SCAN+rVV10": 4.56, "HSE06-D3(BJ)": 5.69}, "dipole_e_Å": -0.37, "other_bonds_since_the_reactants": "Hf88–F110 formed"}]}, "structures": {"about": "Positions in Å of the reacting groups and the atoms that hold them, with the vacuum along +z. The minima and saddles are r²SCAN+rVV10's. The slab is periodic in its plane, so two bonded atoms may be printed a cell apart.", "the path's start": "O75 -0.31 2.53 12.34; O78 -3.02 3.55 12.63; Hf82 1.49 1.70 13.22; Hf88 1.97 5.62 13.43; O96 -0.04 5.07 13.43; Hf99 -1.28 3.51 13.86; O102 -2.39 1.59 14.25; O105 -2.37 5.38 14.29; O106 0.53 2.68 14.77; B109 0.69 3.58 15.84; F110 1.57 4.73 15.44; F111 1.16 3.12 17.01; F112 -0.66 4.15 15.98", "the saddle": "O75 -0.28 2.53 12.37; O78 -3.04 3.56 12.65; Hf82 1.49 1.68 13.18; Hf88 1.97 5.63 13.40; O96 -0.02 5.07 13.56; Hf99 -1.31 3.52 13.95; O102 -2.39 1.55 14.21; O105 -2.38 5.43 14.25; O106 0.62 2.65 14.80; B109 0.96 3.39 15.87; F110 1.54 4.63 15.64; F111 1.08 2.96 17.10; F112 -1.21 3.77 15.92", "the path's end": "O75 -0.27 2.54 12.38; O78 -3.04 3.56 12.66; Hf82 1.49 1.69 13.18; Hf88 1.98 5.63 13.39; O96 0.00 5.09 13.65; Hf99 -1.33 3.53 13.97; O102 -2.39 1.52 14.17; O105 -2.38 5.44 14.25; O106 0.62 2.67 14.84; B109 1.13 3.34 15.86; F110 1.71 4.57 15.64; F111 1.22 2.92 17.10; F112 -1.51 3.57 15.90"}, "notes_on_the_results": {"doubts": ["The bond B109–O106 is already made at the path's start, so the reagent is chemically bound there. No saddle was located for that bond's forming."]}, "run_times": ["search for a molecule's low forms with the learned potential OrbMol-v2 (4 atoms): 14 s on 8 vCPUs (AMD EPYC).", "search for the step's paths with the learned potential PET-MAD and D3(BJ) (112 atoms): 2,391 s on 16 vCPUs (Intel Xeon).", "r²SCAN+rVV10 relaxation, with the learned potential PET-MAD choosing the steps, 9 runs (108 to 112 atoms): 38 to 136 s each on 16 vCPUs (AMD EPYC, Intel Xeon).", "r²SCAN+rVV10 single point, with a search for lower electronic states, 12 runs (108 to 112 atoms): 108 to 426 s each on 16 vCPUs (AMD EPYC, Intel Xeon).", "r²SCAN+rVV10 relaxation of a molecule in the DFT code, with the learned potential PET-MAD choosing the steps (4 atoms): 31 s on 8 vCPUs (AMD EPYC).", "r²SCAN+rVV10 single point of a molecule in the DFT code, with a search for lower electronic states (4 atoms): 25 s on 8 vCPUs (AMD EPYC).", "r²SCAN+rVV10 search for saddles and their ends in the DFT code, with the learned potential PET-MAD choosing the steps, 2 runs (112 atoms): 577 to 2,242 s each on 16 vCPUs (AMD EPYC).", "search for the lowest product with the learned potential PET-MAD and D3(BJ) (112 atoms): 615 s on 16 vCPUs (AMD EPYC).", "rev-vdW-DF2 single point, with a search for lower electronic states, 2 runs (108 to 112 atoms): 56 to 72 s each on 16 vCPUs (AMD EPYC).", "RPBE single point, with a search for lower electronic states, 2 runs (108 to 112 atoms): 41 to 85 s each on 16 vCPUs (AMD EPYC, Intel Xeon).", "HSE06-D3(BJ) single point, with a search for lower electronic states (112 atoms): 847 s on 16 vCPUs (Intel Xeon).", "ωB97M-V single point, with a search for lower electronic states (112 atoms): 2,200 s on 16 vCPUs (AMD EPYC).", "rev-vdW-DF2 single point of a molecule in the DFT code, with a search for lower electronic states (4 atoms): 20 s on 8 vCPUs (AMD EPYC).", "RPBE single point of a molecule in the DFT code, with a search for lower electronic states (4 atoms): 12 s on 8 vCPUs (AMD EPYC).", "HSE06-D3(BJ) single point of a molecule in the DFT code, with a search for lower electronic states (4 atoms): 18 s on 8 vCPUs (AMD EPYC).", "ωB97M-V single point of a molecule in the DFT code, with a search for lower electronic states (4 atoms): 55 s on 8 vCPUs (AMD EPYC).", "HSE06-D3(BJ) single point, with a search for lower electronic states (108 atoms): 24 s on one H100.", "ωB97M-V single point, with a search for lower electronic states (108 atoms): 42 s on one H200.", "rev-vdW-DF2 single points on 3 structures in the DFT code, with a search for lower electronic states (112 atoms): 191 s on 16 vCPUs (AMD EPYC).", "RPBE single points on 3 structures in the DFT code, with a search for lower electronic states (112 atoms): 143 s on 16 vCPUs (AMD EPYC).", "HSE06-D3(BJ) single points on 3 structures in the DFT code, with a search for lower electronic states (112 atoms): 2,621 s on 16 vCPUs (Intel Xeon).", "ωB97M-V single points on 3 structures in the DFT code, with a search for lower electronic states (112 atoms): 6,621 s on 16 vCPUs (AMD EPYC).", "r²SCAN+rVV10 force constants by finite differences in the DFT code, 4 runs (108 to 112 atoms): 394 to 2,007 s each on 16 vCPUs (AMD EPYC, Intel Xeon).", "r²SCAN+rVV10 force constants by finite differences in the DFT code (4 atoms): 104 s on 8 vCPUs (AMD EPYC)."]}